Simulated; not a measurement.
{"formula": "Y2Ni3AlSi4", "space_group": "P-4m2", "property": "relaxed structure and formation energy", "method": {"name": "r²SCAN", "program": "dft", "known_error": "On alloys and other crystals with few anions or none in our tests, it missed measured formation enthalpies by 0.05 eV per atom and volumes by 1.5% on average. Its competing phases and elements may have used any of our builds. Put on one zero, their energies agreed within 0.13 meV per atom in nine of ten, but about one magnetic run in fifty ended in another state."}, "notes": ["A learned potential took the relaxation's first steps, and DFT finished it. No distortion of lower symmetry was looked for, except any that an order of spins or orbitals brings, so the crystal may be unstable against one.", "The hull is built from a list of measured and predicted phases of these elements, in the same method. Most of those were relaxed by a learned potential and then loosely by DFT, which in a few left the potential's cell as it was.", "In our tests the cohesive energies of 22 transition metals missed by 0.4 eV per atom on average, and a compound carries its elements' errors in proportion.", "The states at the Fermi level are averaged over about 0.1 eV.", "A label such as Ni1 counts that element's sites, in the structure's order.", "The formation energy is relative to hcp Y (ferromagnetic in r²SCAN, unlike the real metal; the moments lower that metal by about 40 meV per Y atom), ferromagnetic fcc Ni, fcc Al and diamond Si.", "Our list of phases has no other structure of this formula, so none was compared."], "structure": {"cell": {"a": 3.918, "c": 9.936}, "sites": [["Y", "2g", 0, 0.5, 0.261], ["Ni", "1a", 0, 0, 0], ["Ni", "2g", 0, 0.5, 0.6211], ["Al", "1b", 0.5, 0.5, 0], ["Si", "1c", 0.5, 0.5, 0.5], ["Si", "1d", 0, 0, 0.5], ["Si", "2g", 0, 0.5, 0.8506]], "relaxed_in": "r²SCAN", "before_relaxation": {"source": "a calculated one from the Alexandria database", "space_group": "P-4m2", "cell": {"a": 3.938, "c": 10.006}, "sites": [["Y", "2g", 0, 0.5, 0.2602], ["Ni", "1a", 0, 0, 0], ["Ni", "2g", 0, 0.5, 0.6218], ["Al", "1b", 0.5, 0.5, 0], ["Si", "1c", 0.5, 0.5, 0.5], ["Si", "1d", 0, 0, 0.5], ["Si", "2g", 0, 0.5, 0.8506]]}}, "values": {"formation_energy_eV_per_atom": -0.82, "energy_above_hull_meV_per_atom": 14, "cohesive_energy_eV_per_atom": 5.27, "band_gap_eV": 0.0, "states_at_fermi_level_per_eV_per_atom": 0.31, "unenhanced_sommerfeld_coefficient_mJ_per_K2_per_mol_of_atoms": 0.72, "density_g_per_cm3": 5.37, "volume_Å3_per_atom": 15.25, "magnetic_order": "none", "dimensions_of_bonding": 3, "is_polar": false, "nearest_neighbours_Å": {"Ni–Si": 2.28, "Al–Si": 2.46, "Y–Si": 2.98}, "neighbours": {"Y": "8 Si (4 at 2.98 and 4 at 3.08 Å), 6 Ni (4 at 3.01 and 2 at 3.25 Å) and 2 Al at 3.25 Å", "Ni1": "4 Si at 2.46 Å, 4 Al at 2.77 Å and 4 Y at 3.25 Å", "Ni2": "5 Si (1 at 2.28 and 4 at 2.30 Å) and 4 Y at 3.01 Å", "Al": "4 Si at 2.46 Å, 4 Ni at 2.77 Å and 4 Y at 3.25 Å", "Si1 and Si2": "4 Ni at 2.30 Å, 4 Si at 2.77 Å and 4 Y at 3.08 Å", "Si3": "3 Ni (1 at 2.28 and 2 at 2.46 Å), 2 Al at 2.46 Å and 4 Y at 2.98 Å"}, "shortest_distances_of_other_pairs_Å": {"Ni–Ni": 3.67, "Y–Y": 3.92, "Al–Al": 3.92}, "lowest_mixture_of_other_formulas": [{"formula": "YNiSi2", "space_group": "Cmcm", "share_of_atoms": 0.7, "formation_energy_eV_per_atom": -0.872, "structure_is_from": "the Materials Project"}, {"formula": "Ni3Al4", "space_group": "Ia-3d", "share_of_atoms": 0.175, "formation_energy_eV_per_atom": -0.654, "structure_is_from": "the Materials Project"}, {"formula": "YNi2Si2", "space_group": "I4/mmm", "share_of_atoms": 0.125, "formation_energy_eV_per_atom": -0.873, "structure_is_from": "the Materials Project"}], "energy_above_that_mixture_meV_per_atom": 14}, "notes_on_the_results": {"notes": ["No lower state came from starting with parallel spins."]}, "run_times": {"relaxation_and_ground_state": ["The learned potential PET-OMat, first guess at the structure, which DFT may not use (10 atoms): 13 s on 4 vCPUs (AMD EPYC).", "r²SCAN single point, 5 runs (10 atoms): from 10 s (200 k-points, light settings) to 20 s (200 k-points, spin-polarised, light settings) on 4 vCPUs (AMD EPYC), summing to 81 s.", "r²SCAN relaxation (10 atoms, 256 k-points, 6 steps): 19 s on 4 vCPUs (AMD EPYC).", "r²SCAN single point with band energies (10 atoms, 294 k-points, bands at 156 k-points): 7 s on 16 vCPUs (AMD EPYC).", "Together these used 9.4 vCPU-minutes."]}}